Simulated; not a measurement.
{"formula": "Cs2NaNdF6", "space_group": "Fm-3m", "property": "refractive index and optical absorption", "method": {"name": "r²SCAN by independent particles, moved to HSE06's gap, without excitons, local fields, phonons or spin–orbit coupling", "program": "our DFT code", "known_error": "We have no test with 4f electrons held in the core, and in our tests on 54 other crystals with direct gaps over 1.2 eV, it missed the refractive index measured below the gap by 3% on average."}, "notes": ["The 4f electrons of Nd are held in the core, so every transition from or to them is missing, and the real crystal can absorb light below these onsets.", "The onsets rest on HSE06's gap, which is too narrow in such halides, and leave out excitons, which lower a real edge and so take back part of that error. In our tests on five, that gap lay from 1.5 eV under the measured edge of absorption to 0.3 above it.", "The remaining notes are on the crystal's structure and ground state.", "Nd is calculated as trivalent, with its 4f electrons held in the core, so their moment and levels are left out. Its PAW file is pslibrary's, regenerated with an added f projector that was set by agreement with VASP.", "The gap in r²SCAN is usually too narrow, but the 4f levels that are left out, above all Pr's and Tb's, can really lie inside a wide gap, and make the real one narrower still."], "structure": {"cell": {"a": 9.183}, "sites": [["Cs", "8c", 0.25, 0.25, 0.25], ["Na", "4a", 0, 0, 0], ["Nd", "4b", 0.5, 0.5, 0.5], ["F", "24e", 0.2519, 0, 0]], "relaxed_in": "r²SCAN", "starting_structure": "a calculated one from the Materials Project"}, "values": {"refractive_index_at_long_wavelengths": 1.5, "electronic_permittivity": 2.26, "refractive_index_at_589_nm": 1.51, "abbe_number": 83, "onset_of_direct_absorption_at_1_per_μm_eV": 9.0, "onset_above_band_gap_eV": 0.03, "onset_of_direct_absorption_at_10_per_μm_eV": 9.66, "direct_absorption_at_589_nm_per_μm": 0, "efficiency_of_an_ideal_solar_cell_0.5_μm_thick_by_direct_absorption_percent": 0.0}, "ground_state": {"method": "r²SCAN", "program": "our DFT code", "energy_above_hull_meV_per_atom": 15, "magnetic_order_without_4f_moments": "none"}, "notes_on_the_results": {"notes": ["Every transition is moved up by 1.20 eV, which makes the least direct gap 9.00 eV, as in HSE06. The band gap in HSE06 is 8.96 eV, and without phonons nothing is absorbed between the two.", "The transition across r²SCAN's least direct gap, at Γ, is allowed: its Kane energy 2|p|²/m is 6.32 eV, as a mean over polarisations. That is summed over the 6 transitions within about 0.03 eV of the lowest.", "Up to 16 eV, the mean ε₂, smoothed by 0.1 eV, has peaks of 3.4 at 10.1 eV, 2.7 at 11.2 eV, 4.8 at 14.1 eV and 3.0 at 15.6 eV."]}, "run_times": {"this_property": ["Our DFT code, HSE06 single point with band energies (10 atoms, 3×3×3 k-mesh, bands at 5 k-points): 33 s on 16 vCPUs (Intel Xeon).", "Our DFT code, r²SCAN single point with independent-particle optics (10 atoms, 5×5×5 k-mesh, 92 bands, k·p interpolation between the k-points): 25 s on 4 vCPUs (Intel Xeon).", "Our DFT code, r²SCAN single point with independent-particle optics (10 atoms, 5×5×5 k-mesh, 1 k-point for the optics, 35 empty bands): 7 s on 4 vCPUs (Intel Xeon).", "Together these used 11 vCPU-minutes."]}}